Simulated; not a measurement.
{"formula": "TaNbO4", "space_group": "P2/c", "property": "band gap", "method": {"name": "HSE06, without phonons or spin–orbit coupling, but for the values that name the coupling", "program": "dft", "known_error": "In our tests on 27 semiconductors to which it gave under 1 eV, HSE06 missed the measured gap by 0.2 eV on average."}, "notes": ["The change that spin–orbit coupling makes to the gap is from HSE06 made self-consistent with it.", "Coordinates of k are in the reciprocal axes of the conventional cell."], "caution": "The crystal's structure or ground state is in some doubt; see the notes after the results.", "structure": {"cell": {"a": 4.908, "b": 5.787, "c": 4.976, "beta": 93.54}, "sites": [["Ta", "2e", 0, 0.1591, 0.25], ["Nb", "2f", 0.5, 0.618, 0.25], ["O", "4g", 0.2225, 0.1178, 0.5902], ["O", "4g", 0.2447, 0.3626, 0.0861]], "relaxed_in": "r²SCAN", "starting_structure": "a calculated one from the Alexandria database"}, "values": {"band_gap_eV": 0.14, "gap_type": "indirect", "valence_top_at": "zone-boundary point k = (0.5, 0, 0)", "conduction_bottom_at": "Γ", "least_direct_gap_eV": 0.49, "least_direct_gap_at": "Γ", "band_gap_with_spin_orbit_eV": 0.14, "least_direct_gap_with_spin_orbit_eV": 0.48}, "ground_state": {"method": "r²SCAN", "program": "dft", "energy_above_hull_meV_per_atom": 71, "band_gap_eV": 0.0, "band_gap_with_spin_orbit_eV": 0.0, "magnetic_order": "none"}, "notes_on_the_results": {"notes": ["The remaining notes are on the crystal's structure and ground state.", "Another structure of this formula, one from OQMD in space group C2/m, lies 14 meV per atom below the crystal.", "The ground state's bands, in r²SCAN, touch or overlap only slightly, and that functional can close a real gap."]}, "run_times": {"this_property": ["HSE06 single point with band energies, 4 runs (12 atoms): from 19 s (90 k-points, bands at 5 k-points) to 26 s (108 k-points, bands at 5 k-points) on 16 vCPUs (AMD EPYC), summing to 90 s.", "HSE06 single point, 2 runs (12 atoms): 17 s (90 k-points) and 24 s (108 k-points) on 16 vCPUs (AMD EPYC).", "HSE06+SOC single point with band energies, 2 runs (12 atoms, 90 k-points): 2.5 min (bands at 5 k-points) and 2.6 min (bands at 2 k-points) on 16 vCPUs (AMD EPYC).", "Together these used 2.0 vCPU-hours."]}}